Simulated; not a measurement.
{"formula": "Ca3Pd2P4", "space_group": "C2/m", "property": "surface energy and work function", "of": {"face": "(0 0 1)", "termination": "P, with Ca at 0.48 Å beneath it as cut"}, "method": {"name": "r²SCAN on a slab", "program": "dft", "known_error": "In our r²SCAN tests, work functions were 0.2 eV too low on average and up to 0.7 (37 faces of 16 crystals), and five elements' mean surface energies within 21% of measurement; compounds' are untested."}, "notes": ["The surface stress is rough: in our test on one face of a metal, it went from 0.8 to 1.9 N/m with the mesh and the thickness.", "The cut breaks 18.1 Ca–P (3.11 Å) and 4.5 P–P (2.23 Å) bonds per nm², for the two new faces together.", "The slab is bare and stoichiometric. A learned potential (PET-OMat) chose its cut and starting positions, from which r²SCAN relaxed it. A reconstruction may have been missed, and no other thickness was tried."], "caution": "Some of these results are doubtful; see the notes after them.", "structure": {"cell": {"a": 10.723, "b": 4.12, "c": 7.989, "beta": 99.3}, "sites": [["Ca", "2a", 0, 0, 0], ["Ca", "4i", 0.3352, 0, 0.3314], ["Pd", "4i", 0.389, 0, 0.7209], ["P", "4i", 0.054, 0, 0.3919], ["P", "4i", 0.277, 0, 0.9449]], "relaxed_in": "r²SCAN", "starting_structure": "a calculated one from the Alexandria database", "slab": {"atoms": 18, "thickness_A": 15.8, "surface_cell": {"a": 4.12, "b": 5.74, "gamma": 111.0}}}, "values": {"surface_energy_J_per_m2": 0.92, "work_function_eV": 4.13, "tensile_surface_stress_averaged_over_directions_N_per_m": 0.0, "outer_atoms_move_out_from_slab_middle_A": {"P": -0.16}}, "ground_state": {"method": "r²SCAN", "program": "dft", "energy_above_hull_meV_per_atom": 10, "magnetic_order": "none"}, "notes_on_the_results": {"notes": ["The final run, on a finer mesh than the relaxation's, leaves forces of up to 0.10 eV/Å, so the moves are rough."]}, "run_times": {"this_property": ["The learned potential PET-OMat, first guess at the structure, which DFT may not use (9 atoms): 10 s on 4 vCPUs (AMD EPYC).", "The learned potential PET-OMat, screening and relaxations of candidate slabs, 3 runs (at most 112 atoms): from 38 s (1 face) to 4.8 min (15 faces) on 16 vCPUs (AMD EPYC), summing to 6.3 min.", "r²SCAN relaxation in a fixed cell, 3 runs (cell with vacuum): from 19 s (18 atoms, 81 k-points, 5 steps) to 46 s (45 atoms, 20 k-points, 8 steps) on 16 vCPUs (AMD EPYC), summing to 1.9 min.", "r²SCAN single point, 6 runs: from 18 s (9 atoms, 1,225 k-points) to 64 s (36 atoms, 49 k-points, cell with vacuum) on 16 vCPUs, summing to 3.9 min.", "Together these used 3.2 vCPU-hours.", "These runs were for 3 cuts of its faces together."]}}